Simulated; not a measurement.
{"formula": "RbMoO(PO4)Cl", "space_group": "P4/nmm", "property": "lattice thermal conductivity", "of": {"temperature_K": 600}, "method": {"name": "the phonons' Boltzmann equation with three-phonon, four-phonon and isotope scattering but none by spins, and wave-like tunnelling between branches, on forces from r²SCAN+U", "program": "The DFT code, phono3py 4.13 and FourPhonon 1.3, with our own scripts for the force constants", "known_error": "In our tests near 300 K, some in PBEsol, crystals that were too anharmonic for this method or had imaginary modes came out at 0.3 to 4 times the measured value."}, "notes": ["The crystal is taken as perfectly ordered, and any mixing of its elements on one kind of site, as in a solid solution, would usually lower the conductivity, and greatly if their masses differ widely.", "An element's sites are numbered in the order in which the structure lists them.", "Wavevectors q are in the reciprocal axes of the conventional cell.", "The remaining notes are on the crystal's structure and ground state.", "The gap in r²SCAN+U may be too narrow, but a U on Mo or W can also open a gap in a crystal that is really a metal.", "r²SCAN+U can choose the wrong magnetic order, or give one to a crystal that really has none.", "A U can give moments to a compound with one d electron that really has none, as it does the metal SrVO₃, and VO₂, whose ions really pair."], "caution": "Some of these results are doubtful; see the notes after them.", "values": {"conductivity_W_per_m_K": null}, "structure": {"origin_choice": 2, "cell": {"a": 6.486, "c": 7.547}, "sites": [["Rb", "2a", 0.75, 0.25, 0], ["Mo", "2c", 0.25, 0.25, 0.4121], ["P", "2b", 0.75, 0.25, 0.5], ["O", "2c", 0.25, 0.25, 0.6321], ["O", "8i", 0.25, 0.5618, 0.3764], ["Cl", "2c", 0.25, 0.25, 0.0649]], "relaxed_in": "r²SCAN+U (U = 2.7 eV on Mo)", "starting_structure": "a calculated one from the Materials Project"}, "ground_state": {"method": "r²SCAN+U", "program": "dft", "energy_above_hull_meV_per_atom": 0, "magnetic_order": "antiferromagnetic"}, "notes_on_the_results": {"notes": ["The conductivity isn't settled, since the calculation gives its phonons a mean width of 33.3% of their frequencies, counting none as over 100%, which is too wide for the method, whose limit is 8%. That width may be the method's error, since the crystal has stiff bonds, with phonons up to 1162 cm⁻¹, and where such bonds swing, as in a molecular ion, this method can overstate four-phonon scattering. Without four-phonon scattering, whose calculated rates are unsure once they are so high, the mean width would be 5.6%. The fitted force constants give no imaginary phonon.", "The solution itself came to 0.81 W/(m K), as a mean over directions. That and the figures below may be far off, and count as no values. In our tests, crystals that were too anharmonic mostly came out at 0.4 to 0.9 times their measured conductivities, but CuI at 4 times. The force constants were fitted to the forces in 34 randomly displaced supercells, with Born charges found by perturbation theory with PBEsol+U, on the crystal as relaxed in that, with a U of 4.38 eV on Mo.", "By direction, the solution came to 0.87 W/(m K) in the plane of a and b, and 0.69 along c.", "The forces are those of the antiferromagnetic state that was calculated, at 0 K. Its spins or orbitals then have less symmetry than the crystal, so the fit averages the force constants over their domains, and misses the harmonic forces by 0.5%. Heat that the spins carry is left out, and so is their scattering of phonons. That scattering would lower the lattice's part, above all where the spins are disordered. In our test at 300 K, MnF₂, MnO and MnTe, and NiO and Fe₂O₃ with a U, came out at 0.7 to 1.4 times their measured conductivities, but Cr₂O₃ at 3.4 times.", "The heat capacity is 2.10 MJ/(m³ K). In displacements as large as classical thermal motion's, the cubic forces are 22% of the harmonic ones. The strongest bonds set that figure, which says little of a loosely held atom. Over all the modes, most of which carry little heat, the phonons' widths are on average 33.3% of their frequencies, and would be 5.6% without four-phonon scattering. Four-phonon collisions make 55% of the scattering of those that carry the heat.", "Half of the heat is carried by phonons below 164 cm⁻¹, and nine tenths below 512, in a spectrum that reaches 1162 and whose widest gap runs from 680 to 990. Half is carried by free paths of over 0.52 nm, in modes that hold 7.1% of the heat capacity. Half is carried by phonons that are faster than 2.2 km/s, and half by those that live longer than 0.25 ps. These medians follow whichever modes still carry the heat, so more scattering can raise them.", "By frequency, in steps of 100 cm⁻¹ from zero, the shares of the heat are 41, 18, 8, 14, 9, 4 and 3%, with 4% above 700. By branch, counted from the lowest at each wavevector, the first 6 carry 4, 10, 4, 10, 2 and 1%, and the other 48 together 69%.", "These are the 8 modes with the largest shares of the heat on this mesh of 343 wavevectors, each with its number of equivalent wavevectors, its frequency, speed and lifetime, and their joint share: branch 2 at q = (1/7, 0, 0), ×4, 19 cm⁻¹, 2.4 km/s, 5.9 ps, 4.4%; branch 2 at q = (1/7, 0, 1/7), ×8, 21 cm⁻¹, 3.1 km/s, 1.3 ps, 2.5%; branch 4 at q = (0, 0, 1/7), ×2, 22 cm⁻¹, 3.3 km/s, 4.1 ps, 2.4%; branch 4 at q = (1/7, 1/7, 3/7), ×8, 56 cm⁻¹, 2.9 km/s, 0.74 ps, 0.9%; branch 10 at q = (2/7, 1/7, 1/7), ×16, 88 cm⁻¹, 3.0 km/s, 0.32 ps, 0.9%; branch 4 at q = (1/7, 0, 1/7), ×8, 47 cm⁻¹, 3.8 km/s, 0.24 ps, 0.8%; branch 4 at q = (3/7, 1/7, 2/7), ×16, 58 cm⁻¹, 1.9 km/s, 0.75 ps, 0.8%; branch 31 at q = (2/7, 1/7, 3/7), ×16, 358 cm⁻¹, 2.3 km/s, 0.53 ps, 0.8%. The modes nearest Γ also stand for the longer waves that the mesh misses, so their shares, and those of the lowest frequencies, depend on the mesh. The four-phonon rates are sampled at random, so the lifetime and share of a mode that is scattered mostly that way can be far off.", "It would be 100% higher without four-phonon scattering, the same with one isotope of each element, and the same by relaxation times, which treat every collision as resisting the flow. Tunnelling between modes gives 71% of it, or 0.58 W/(m K), which is left out of the shares of the heat above. In grains of 100 nm, whose walls scatter every phonon, it is 0.81 W/(m K), or 100% as much. That includes 0.58 W/(m K) of tunnelling, which was calculated again with the walls' scattering added to the modes' widths. Of the heat in those grains, tunnelling aside, half is carried below 170 cm⁻¹ and nine tenths below 512, and the lowest three branches carry 17%. With tunnelling, the conductivity within such a grain is 0.86 W/(m K) along a, 0.86 along b and 0.69 along c. Tunnelling isn't calculated again for the mean values without four-phonon scattering and with one isotope of each element, but is held at 0.58 W/(m K).", "By the fitted force constants, the lowest optical mode at Γ is 22 cm⁻¹, moving the atoms mostly perpendicular to c, with 100% of its kinetic energy on O (100% on O2); and the lowest mode of the waves that double the cell, at Z, is 13 cm⁻¹, moving the atoms mostly perpendicular to c, with 100% of its kinetic energy on O (100% on O2). Under 40 cm⁻¹ the fit can be off by tens of cm⁻¹, and can hide a weak instability. A mode can be low because its atoms are heavy, so these shares needn't show which atom is held most loosely.", "At 600 K its phonons are strongly damped. Heat then also shifts their frequencies, which is left out, and can change the value by a third or more. The widths and the four-phonon share may be too high, and the conductivity too low, since the crystal has stiff bonds, with phonons up to 1162 cm⁻¹, and where such bonds swing, as in a molecular ion, this method can overstate four-phonon scattering.", "In its harmonic spectrum, by frozen waves, a mode at Γ or on the zone's boundary is too soft, beside the calculation's noise, to be sure of its frequency or that it's real."]}, "run_times": {"this_property": ["Drawing of randomly displaced supercells: 3 s on 4 vCPUs (Intel Xeon).", "r²SCAN+U single point, 25 runs (spin-polarised): from 48 s (108 atoms, 2 k-points) to 11 min (144 atoms, 2 k-points) on 4 vCPUs, summing to 77 min.", "r²SCAN+U single point, 11 runs (spin-polarised): from 24 s (108 atoms, 2 k-points) to 2.1 min (180 atoms, 4 k-points) on 16 vCPUs, summing to 14 min.", "r²SCAN+U single point, 2 runs (4 k-points, spin-polarised): 5 s (144 atoms) and 6 s (180 atoms) on one H100 GPU.", "PBEsol+U single point, 3 runs (36 atoms, spin-polarised): from 22 s (16 k-points) to 29 s (75 k-points) on 4 vCPUs, summing to 77 s.", "PBEsol+U search for the lowest filling of the orbitals (36 atoms, 9 k-points, spin-polarised, light settings): 39 s on 4 vCPUs (Intel Xeon 6975P-C).", "PBEsol+U relaxation (36 atoms, 16 k-points, spin-polarised, 5 steps): 19 s on 4 vCPUs (AMD EPYC 9R45).", "PBEsol+U single point with band energies, 2 runs (36 atoms, 75 k-points, spin-polarised): 42 s (bands at 24 k-points) and 52 s (bands at 56 k-points) on 16 vCPUs (AMD EPYC).", "PBEsol+U single point with band energies (36 atoms, 75 k-points, bands at 11 k-points, spin-polarised): 4 s on one H100 GPU.", "PBEsol+U DFPT permittivity and Born charges with their ground state (36 atoms, 3×3×3 k-mesh, 4×4×4 k-mesh for the field's response in a reduced basis, spin-polarised): 4.4 min on 16 vCPUs (AMD EPYC).", "phono3py and FourPhonon, phonon Boltzmann transport with three-phonon scattering and randomly sampled four-phonon processes, after a fit of force constants to given forces (18 atoms, 343 three-phonon q-points): 2.0 min on 16 vCPUs (AMD EPYC).", "Together these used 11 vCPU-hours and 15 s of an H100."]}}